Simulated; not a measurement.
{"formula": "MgMnS2", "space_group": "R3m", "property": "magnetic ground state among collinear orders", "method": {"name": "r²SCAN", "program": "dft", "known_error": "On insulators without a U in our tests, it told rightly whether a magnet has a net moment or is an antiferromagnet in 124 of 135, missed measured ordered moments by 0.4 μB on average, and gave an order to 9 of 22 that really have none. Its competing phases and elements may have used one too. Put on one zero, their energies agreed within 0.13 meV per atom in nine of ten, but about one magnetic run in fifty ended in another state."}, "notes": ["The moments are spins alone, and a site's is that within a sphere whose radius is about 0.4 of its atom's shortest bond."], "caution": "Some of these results are doubtful; see the notes after them.", "structure": {"cell": {"a": 3.968, "c": 19.458}, "sites": [["Mg", "3a", 0, 0, 0], ["Mn", "3a", 0, 0, 0.5], ["S", "3a", 0, 0, 0.3757], ["S", "3a", 0, 0, 0.8737]], "relaxed_in": "r²SCAN", "starting_structure": "a calculated one from the Alexandria database"}, "values": {"magnetic_order": "antiferromagnetic", "kind_of_order_is_decided_in_this_method": true, "net_moment_μB_per_formula_unit": 0.0, "site_moments_μB": {"Mn": [4.18, -4.18]}, "list_of_orders": [{"order": "the ground state's order (spins opposed in 2/3 of the Mn–Mn pairs at 4.00 Å, 1/3 at 6.89 Å and 1/3 at 6.92 Å)", "energy_meV_per_magnetic_atom": -91}, {"order": "spins opposed in 2/3 of the Mn–Mn pairs at 4.00 Å, 2/3 at 6.89 Å and 1/3 at 6.92 Å", "energy_meV_per_magnetic_atom": -90}, {"order": "spins opposed in 2/3 of the Mn–Mn pairs at 4.00 Å, 1/3 at 6.89 Å and 2/3 at 6.92 Å", "energy_meV_per_magnetic_atom": -90}, {"order": "spins opposed in 2/3 of the Mn–Mn pairs at 4.00 Å, 2/3 at 6.89 Å and 2/3 at 6.92 Å", "energy_meV_per_magnetic_atom": -88}, {"order": "parallel spins", "energy_meV_per_magnetic_atom": 0}]}, "ground_state": {"method": "r²SCAN", "program": "dft", "energy_above_hull_meV_per_atom": 27}, "notes_on_the_results": {"notes": ["By their coarse meshes of k-points, the list's energies can be several meV off.", "Spins are opposed in 2/3 of the Mn–Mn pairs at 3.97 Å. The spins form (110) layers 2.0 Å apart, two up and two down.", "This is the lowest state found from six collinear starts. The list's distances and energies, per Mn, are from rougher runs with fewer k-points, on the structure relaxed from parallel spins. With the two compared states relaxed and with the full k-points, this state lies 98 meV per Mn below parallel spins. The list leaves out further states, from −2.1 up.", "By our own fit to the orders' energies, the Mn–Mn pairs at 4.00 Å favour opposed spins, yet this order has 1/3 of them parallel. So a non-collinear order, which this search leaves out, is likely to be lower.", "In its magnetic order, a distortion shifts atoms by up to 0.02 Å, which is averaged out in the structure that is given. Before that averaging, Mn has 4 S (1 at 2.40, 1 at 2.42 and 2 at 2.43 Å).", "Without a U, the gap in r²SCAN of a compound with moments on an open d shell can be several times too narrow."]}}